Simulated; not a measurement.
{"fragment": "SiHCl3", "formula": "SiHCl3", "covered_by": "N(CH3)2*, 5 in the cell, or 3.7 a nm²", "face": "C54-TiSi₂(111)", "about": "Part of a network of reactions for the thermal atomic layer deposition of TiSi2 on itself. The slab was cut from the crystal at rev-vdW-DF2's lattice (a = 4.805, b = 8.267, c = 8.541 Å), and is 6.9 Å thick, with its lowest 42% of atoms held and Si outermost. In rev-vdW-DF2 it had the lowest surface energy of 26 endings of 9 low-index faces that aren't polar, each in its smallest cell, at chemical potentials midway between those of the film's equilibria with its two neighbouring solids. In rev-vdW-DF2's tests of this slab with Cl, CO and an adatom, a finer k-mesh than the energies' moved an energy of adsorption by up to 0.01 eV (1.1%), a wider cell (where the site was the same) by 0.006 eV (0.5%), and more held layers by 0.04 eV (3.5%), where the percentages are of those energies' mean size. The film is taken to be this form of the crystal, though it may grow in another, or be amorphous.", "method": "Plane-wave PAW DFT in our DFT code. rev-vdW-DF2 made the structures and vibrations, from starts that learned potentials proposed, and r²SCAN+rVV10, optB88-vdW and RPBE are single points on those structures. optB88-vdW is close kin to rev-vdW-DF2, so their agreement shows little. RPBE has no dispersion, so it binds large fragments too weakly, to the slab and to each other. A star marks what is adsorbed. Energies are electronic, with no zero-point energy unless they say so. PET-MAD ran with D3 dispersion. The slab is Ti24Si48, with its lowest 30 atoms held, in a cell of 1.36 nm² by 27.5 Å, with a dipole correction. Its k-mesh is 2×2 shifted for structures and 3×3 for energies, which are extrapolated from a Gaussian smearing of 0.2 eV. Each energy had a search for lower electronic states. rev-vdW-DF2's also tested for a magnet, and the other methods have spin only where it found one. In a bond or a structure the slab's atoms are marked (s) and the layer's (l), and z is from the slab's highest atom under the layer alone. Atoms count as bonded within 1.22 times the sum of their covalent radii plus 0.1 Å, and hollows of different stacking aren't told apart. Wavenumbers are with the slab held still, so by the reduced mass the stretch of a bond to one of its atoms is too low, by up to about half where that atom is much the lighter. The layer is held still too, so the stretch of a heavy atom's bond to one of its light atoms can be several times too low. The layer's copies are spectators, and whatever the equation names is added to them. Every structure has that same count, which stay whole on the slab but are arranged anew, and its energy is taken against the layer alone, as its own search arranged it, which needn't be the lowest way. What is added can squeeze the spectators into the rest of a small cell, which can cost more than on a wide face at this coverage. Only a metal atom that is added, bare or in a complex, may bond to spectators, and not if one of its ligands is their like. Any other bond to one counts as another species, and so as another step. Whether such a layer would form, or last at a process's temperature, isn't tested here.", "the_layer_alone_in_rev-vdW-DF2": {"copies_by_their_bonds": {"N to 1 Si and 1 Ti": 3, "N to 1 Si": 2}}, "known_errors": ["Against 9 binding energies of H, O and small molecules on Ru, Rh and Ir, derived from measurements, the mean absolute error was 0.33 eV (29% of the mean size) in rev-vdW-DF2, 0.49 (43%) in r²SCAN+rVV10, 0.33 (29%) in optB88-vdW and 0.29 (25%) in RPBE. In rev-vdW-DF2, all of them were too strong. RPBE's error is mostly that of NH₃ and two alkanes, which it binds too weakly or not at all. In rev-vdW-DF2, 7 differences between them of over 0.2 eV (0.61 on average) were 25% off, and 100% had the right sign. So rev-vdW-DF2 missed our pass mark (0.2 eV and 25%, with differences under 50% off and 85% right in sign). Trends between faces are barely tested. No measured case had a halogen, a precursor or a large ligand, or was on Mo or a compound.", "That check is of clean faces. Among spectators only two values were checked, water's binding among O on Ru and CO's barrier to burning among O on Rh (with 0.44 of a layer, against the measured 0.5), and the mean absolute error was 0.18 eV (20% of the mean size) in rev-vdW-DF2, 0.33 (37%) in r²SCAN+rVV10, 0.18 (21%) in optB88-vdW and 0.27 (30%) in RPBE. These are too few for a pass.", "A lower arrangement may exist. A fragment that is no step's reactant has seldom had such a start.", "Of 161 random states and tops on covered faces, a search twice as long from another seed found one lower by over 0.1 eV for 29 (18%), by 1.12 eV at most, and only a higher one for 25. It found one for 1 of the 2 that had none.", "In 14 random cases with no spin in the narrower cells, VASP's r²SCAN+rVV10 gave the saddles' heights over their two ends within 0.008 eV of this program's on average (1.0% of their mean size), and 0.04 eV at worst."], "search": "The learned potential PET-MAD relaxed 56 starts, and then 64 changes to the lowest. The starts brought the free molecule down onto the layer or into a hole in it, or took its poses from the clean face, so a lower form may lie behind a barrier. One more had DFT's state on the clean face, held while the spectators settled. Some were set aside, as one of the slab's atoms left its site (3 starts). Another learned potential relaxed the lowest again. DFT relaxed 6 of the proposed structures.", "reaction": "SiHCl3(g) → SiHCl3*", "its_energy_eV": {"covered": {"rev-vdW-DF2": -0.39, "r²SCAN+rVV10": -0.41, "optB88-vdW": -0.53, "RPBE": 0.25, "range": "0.78 eV, 197% of their mean size (0.14 eV without RPBE)", "signs": "differ, but only by RPBE's"}, "clean": {"rev-vdW-DF2": -0.37, "r²SCAN+rVV10": -0.38, "optB88-vdW": -0.48, "RPBE": 0.21}}, "rise_from_the_clean_face_eV": {"rev-vdW-DF2": -0.02, "r²SCAN+rVV10": -0.03, "optB88-vdW": -0.05, "RPBE": 0.03, "range": "0.08 eV, of values near zero (0.03 eV without RPBE)", "signs": "too near zero to tell"}, "in_rev-vdW-DF2": {"bonded": "it lies clear of the slab", "bonded_on_the_clean_face": "no bond to the slab", "bonds_to_the_slab_Å": "none, and the nearest contact is 3.36 Å", "own_bonds_Å": {"Cl1–Si2": 2.05, "Si2–H3": 1.48, "Si2–Cl4": 2.05, "Si2–Cl5": 2.05}, "bader_charge_e": -0.02, "bader_charges_e": {"Cl1": -0.73, "Si2": 2.79, "H3": -0.61, "Cl4": -0.73, "Cl5": -0.73}, "work_function_eV": {"the_layer_alone": 3.29, "with_it": 3.51}, "wavenumbers_cm-1": "25 25 32 32 40 50 164 169 236 463 559 566 760 770 2212", "to_the_nearest_spectators_Å": ["H3–H(l) 2.42", "Cl1–H(l) 2.99", "Cl5–H(l) 3.07"], "structure_Å": "Cl1 0.00 0.00 5.29; Si2 -0.30 -1.72 4.22; H3 -0.57 -1.39 2.80; Cl4 -1.89 -2.71 5.04; Cl5 1.37 -2.90 4.33; H(l) -2.90 -1.35 2.14; H(l) 2.02 0.68 3.20; H(l) 2.97 -4.79 2.51"}, "doubts": ["Some of these results are doubtful; see the notes after them."], "notes_on_the_results": {"doubts": ["SiHCl3* on the clean face has a pose 0.34 eV lower in rev-vdW-DF2 that counts as broken, though its Si–H distance is only 2.05 Å, so its energy depends on where a bond is taken to end.", "In rev-vdW-DF2 3 of 5 starts of SiHCl3* on the clean face didn't stay as they were. The lowest of those became SiCl3* + H*, 0.34 eV below the given state, which may be short-lived."]}, "run_times": ["a search for a fragment's layers with the learned potential PET-MAD (180 atoms): 5,243 s on 16 vCPUs (AMD EPYC).", "anneals by molecular dynamics, and relaxations with a learned potential, and not DFT (117 atoms): 127 s on one shared H100.", "relaxations with a learned potential, and not DFT, 2 runs (117 to 122 atoms): 2 s each on one shared H100.", "rev-vdW-DF2 relaxation of a slab in our DFT code, 11 runs (117 to 122 atoms): 136 to 708 s each on 16 vCPUs (AMD EPYC, Intel Xeon).", "rev-vdW-DF2 single point on a slab in our DFT code, with a search for lower electronic states, 4 runs (117 to 122 atoms): 24 to 427 s each on 16 vCPUs (AMD EPYC, Intel Xeon).", "a search for a fragment's poses with the learned potential PET-MAD (77 atoms): 491 s on 16 vCPUs (AMD EPYC).", "a search for a fragment's poses among spectators with the learned potential PET-MAD (122 atoms): 539 s on 16 vCPUs (AMD EPYC).", "a search for spectators' places around a held fragment with the learned potential PET-MAD (122 atoms): 238 s on 16 vCPUs (AMD EPYC).", "r²SCAN+rVV10 single point on a slab in our DFT code, with a search for lower electronic states, 2 runs (117 to 122 atoms): 289 to 294 s each on 16 vCPUs (Intel Xeon).", "optB88-vdW single point on a slab in our DFT code, with a search for lower electronic states, 2 runs (117 to 122 atoms): 151 to 165 s each on 16 vCPUs (Intel Xeon).", "RPBE single point on a slab in our DFT code, with a search for lower electronic states, 2 runs (117 to 122 atoms): 51 to 59 s each on 16 vCPUs (AMD EPYC, Intel Xeon).", "rev-vdW-DF2 force constants of an adsorbate by finite differences in our DFT code (122 atoms): 612 s on 16 vCPUs (Intel Xeon)."]}